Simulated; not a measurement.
{"property": "binding of a point defect to a dislocation", "host": "CdTe", "host_structure": "zinc-blende", "dislocation": "30° Shockley partial", "burgers_vector": "1/6⟨112⟩, 2.68 Å long", "line": "⟨110⟩", "glide_plane": "{111}", "core": "Te core", "form": "another bonding, which relaxed from the start 'glide set, with its core atoms paired along the line'", "defect": "N in place of Te", "series": ["Substitutes for Te, and its vacancy, at the 30° Shockley partial (Te core) in CdTe, by defect", "N in place of Te at the dislocations of CdTe, by dislocation"], "definition": "The defect's energy in the perfect crystal less that at its best place found at the core, each over the same cell without it, so that a positive value means attraction. The defect is defined by the atoms added and removed, and may take any shape. The main value has the Fermi level 57% of the way up each method's own gap, which is about as near to the middle as the clean cores stay neutral in HSE06, and on each side the charge that HSE06 makes stable there, among those found. The cores' own bands keep their filling.", "cell": "A periodic cell of 576 atoms, 18.5 Å long along the line, has two straight dislocations of opposite sign, joined by a ribbon of intrinsic stacking fault. Each lies 22 Å from the nearest other, and the cell was strained to cancel its mean stress, except along the line. The two cores are chemically unlike, and can carry opposite charges, which shifts each one's electrostatic potential. One dislocation takes the defect.", "method": "Plane-wave PAW DFT in our DFT code, at 0 K, with no vibrations or spin–orbit coupling. Every run has a cutoff of 330 eV (the middle of its fade, and below the program's default for many elements), with our DFT code's larger frozen core for Cd and Te, and Gaussian smearing of 0.01 eV. r²SCAN relaxed the structures, at its own lattice. The values in HSE06 and a dielectric-dependent r²SCAN hybrid (13.3% exact exchange, which is 1/ε∞ in r²SCAN) are single points on those. Each supercell's energy follows our DFT code's search for lower electronic states, magnetic ones included. The reference is a perfect supercell of 576 atoms with the same length along the line. Forces are under 0.02 eV/Å, at the k-point (¼, ¼, ¼). Charged cells have Kumagai and Oba's correction, with r²SCAN's static permittivity (a mean of 10.7), and the two cells are aligned by the potential at the atoms farthest from the cores. A charge counts only where our own test finds its carriers bound to the defect, and not spread through the cell or along a core. A carrier that only a hybrid's own relaxation would trap is missed.", "search": "At the core the learned potential PET-MAD made 68 relaxations, from unlike sites and from random leaps. At each charge of the main search another learned potential relaxed 46 starts. DFT relaxed 30 structures: the lowest of those and some sites picked for their strain or bonding, and at other charges its own lowest and some with a bond opened, and some for their likeness to the crystal's best. The perfect crystal was searched likewise, with 7 in DFT.", "known_errors": "This kind of calculation missed its small check against measurements. In Si, r²SCAN binds neutral O 44% and neutral B 90% more strongly than measured, and neutral Au 53% more weakly, though measurements average over sites. A weaker check of sites, mostly against images of nitride alloys, passed with 9 of 10: in eight cases in GaN, AlN and diamond (four from one experiment) r²SCAN puts the solute on the observed side of the core, as its size alone would, and in GaN it picks the dislocation that gathers more Al, but not the one that gathers more Mg. Binding energies in other hosts, and the charge levels, are unchecked. In 15 repeats, a cell with 1.8 times the atoms changed r²SCAN's binding by 0.025 eV (3%) on average, and by up to 0.08 eV (20%) for a charged dopant in GaAs. In 5, a longer line changed it by 0.016 eV (1%) on average. In 29 random cases, two searches from different seeds, one twice as wide and neither with exchanges of atoms, gave main values within 0.05 eV in 25. For a vacancy and an interstitial in SiC they differed by 0.6 and 0.7 eV (19 and 66%). In 6 cases the energy at some charge differed by over 0.1 eV, so the other charges and the levels are less sure. On 67 bindings in 14 semiconductors, r²SCAN in VASP differed by 0.024 eV (2%) on average, and at most by 0.18 eV (43%), for Cu in InP. That leaves out five in which VASP ended in another spin state, and those in which it gave no value. In 58 tests of r²SCAN, PBEsol and RPBE on small cells, these settings gave forces within 0.5% of those at 600 eV with the default cores.", "doubts": ["A charged defect's binding here includes the electrostatic potential of a charged line, which depends on the distance to the other core, and in a real crystal on its screening."], "charge": {"at_the_core": 1, "in_the_perfect_crystal": -1}, "binding_energy_eV": {"r²SCAN": 0.21, "HSE06": 0.47, "dielectric-dependent r²SCAN hybrid": 0.25}, "agreement": "All find attraction. They span 0.26 eV, or 84% of their mean size.", "by_charge": {"+3": {"r²SCAN at the core": "4 Cd at 2.16–2.19 Å, 0.0 μB, but not stable while the clean core is neutral, so the core itself may hold these carriers", "r²SCAN in the perfect crystal": "not calculated"}, "+2": {"r²SCAN at the core": "4 Cd at 2.16–2.18 Å, 1.0 μB, but not stable while the clean core is neutral, so the core itself may hold these carriers", "r²SCAN in the perfect crystal": "not calculated"}, "+1": {"r²SCAN at the core": "4 Cd at 2.15–2.19 Å, 0.0 μB", "r²SCAN in the perfect crystal": "leaves holes in a band"}, "0": {"r²SCAN at the core": "3 Cd at 2.17 Å, 1.0 μB", "r²SCAN in the perfect crystal": "3 Cd at 2.19 Å, 1.0 μB, and metastable, as freeing carriers to a band gains 0.36 eV"}, "−1": {"r²SCAN at the core": "4 Cd at 2.17–2.19 Å, 0.0 μB", "r²SCAN in the perfect crystal": "4 Cd at 2.19 Å, 0.0 μB", "binding_eV": {"r²SCAN": -0.11, "HSE06": -0.11}}}, "charge_levels": {"about": "Transitions between the charges that count, in eV above the perfect crystal's valence edge, so with no shallow, hydrogen-like ones. HSE06 has only the charges that r²SCAN makes stable in or near its gap, at the core or in the crystal. The core's are given only within the window in which the clean core stays neutral, as judged by the clean array's bands and by opening or forming a bond to trap two carriers, with like trials of one. Here it's narrowed by a deeper trap, which separate runs found by relaxing a guest's charged form without the guest.", "r²SCAN": {"crystal's_gap": 1.17, "in_the_perfect_crystal": "none found", "window": [0.55, 1.12], "at_the_core": {"+1/−1": 0.83}, "binding_eV_with_the_Fermi_level_at_the_window's_ends": [0.45, -0.11]}, "HSE06": {"crystal's_gap": 1.52, "in_the_perfect_crystal": "none found", "window": [0.86, 1.46], "at_the_core": {"+1/−1": 1.16}, "binding_eV_with_the_Fermi_level_at_the_window's_ends": [0.48, -0.11]}}, "by_place": {"about": "r²SCAN's binding at each unlike place that it relaxed, with the charge −1 there and in the perfect crystal.", "columns": ["x from the core's middle (Å)", "y", "the clean site's volume (% over the crystal's)", "nearest atoms", "binding (eV)"], "rows": [[-10.2, -11.7, 0.0, "4 Cd at 2.18–2.19 Å", -0.01, "between the dislocations"], [5.6, -0.4, -1.1, "4 Cd at 2.17–2.19 Å", -0.11], [-6.1, -0.4, -1.0, "4 Cd at 2.17–2.19 Å", -0.12], [3.1, -4.2, -1.8, "4 Cd at 2.16–2.19 Å", -0.13], [-4.8, -4.1, -1.7, "4 Cd at 2.17–2.20 Å", -0.14], [-0.9, -4.1, -2.3, "4 Cd at 2.16–2.19 Å", -0.22], [-2.0, -0.4, -1.4, "4 Cd at 2.16–2.21 Å", -0.27], [-2.0, -0.5, 4.8, "3 Cd at 2.10–2.11 Å", -0.85], [1.6, -0.6, 6.8, "3 Cd at 2.09–2.11 Å", -0.86]]}, "structures_in_r²SCAN": {"about": "Of the main states. Atoms are given in Å from the guest, with z along the line, and at the core y normal to {111}. The crystal's nearest neighbours are 2.84 Å apart. A Löwdin charge depends on its basis, and suits only a comparison of the two places.", "clean_core": {"period_ang": 9.27, "in_9.27_ang_of_line": {"rings_of_3_4_5_or_7_atoms": {"4": 1}, "atoms_without_their_four_usual_neighbours": {"Te bonded to 3 Cd": 2}}, "shortest_and_longest_bonds_ang": {"Cd–Te": [2.76, 2.94]}, "least_and_greatest_bond_angle_deg": [84, 134]}, "at_the_core": {"ang_from_the_core's_middle": 2.3, "side": "level with its middle", "clean_site's_Voronoi_volume_percent_over_the_crystal's": -1.4, "clean_site's_neighbours": {"Cd": 4}, "electron's_potential_energy_at_the_clean_site_over_the_far_atoms'_eV": 0.56, "nearest_atoms": "4 Cd at 2.15–2.19 Å", "ang_off_its_site": 0.22, "host_atoms_that_moved_over_0.3_bonds": 3, "Lowdin_charge_e": -1.54, "moment_added_to_the_cell_muB": 0.0, "charge_correction_eV": 0.07, "atoms": ["N 0.00 0.00 0.00", "Cd 0.84 0.54 1.90", "Cd 1.06 0.88 -1.66", "Cd 0.00 -2.18 -0.10", "Cd -2.04 0.78 0.11", "Te 3.90 -0.12 0.97", "Te -2.04 3.70 0.50", "Te -3.69 0.05 -2.16", "Te 3.86 -0.13 -1.83", "Te 0.30 0.03 -4.35", "Te 1.29 -3.64 2.06", "Te -3.73 0.06 2.35", "Te -2.53 -3.65 0.00", "Te 1.87 3.68 -1.64", "Te 1.27 -3.69 -2.32", "Te 0.28 0.09 4.56", "Cd 0.64 4.73 0.72", "Te 1.99 3.49 2.89"]}, "in_the_perfect_crystal": {"nearest_atoms": "4 Cd at 2.19 Å", "ang_off_its_site": 0.0, "host_atoms_that_moved_over_0.3_bonds": 0, "Lowdin_charge_e": -1.52, "moment_added_to_the_cell_muB": 0.0, "charge_correction_eV": 0.05, "atoms": ["N 0.00 0.00 0.00", "Cd 0.00 -2.19 0.00", "Cd 2.06 0.73 0.00", "Cd -1.03 0.73 1.79", "Cd -1.03 0.73 -1.79", "Te 1.27 -3.66 -2.21", "Te -1.30 3.62 -2.26", "Te -3.85 0.02 -2.26", "Te 3.88 0.02 -2.21", "Te -1.30 3.62 2.26", "Te 1.27 -3.66 2.21", "Te -3.85 0.02 2.26", "Te 3.88 0.02 2.21", "Te 2.61 3.62 0.00", "Te -2.54 -3.67 0.00", "Te -0.04 0.03 -4.48", "Te -0.04 0.03 4.48"]}}, "run_times": ["r²SCAN relaxation of the host alone in the dipole's cell, with a search for lower electronic states, in our DFT code (576 atoms): 81 s on one H200.", "a search of a defect's sites and shapes, with the learned potential PET-MAD, 2 runs (576 atoms): 136 to 334 s each on 16 vCPUs (AMD EPYC, Intel Xeon).", "r²SCAN relaxation of the defect in the dipole's cell, with a search for lower electronic states, in our DFT code, 30 runs (576 atoms): 75 to 328 s each on one H100.", "relaxations with a learned potential, and not DFT, 8 runs (576 atoms): 5 to 14 s each on one shared H100.", "r²SCAN relaxation of the host after the guest has left, in the dipole's cell, with a search for lower electronic states, in our DFT code, 4 runs (576 atoms): 116 to 120 s each on one H100.", "HSE06 single point of the defect in the dipole's cell, with a search for lower electronic states, in our DFT code, 4 runs (576 atoms): 187 to 191 s each on one H100.", "HSE06 single point of the host alone in the dipole's cell, with a search for lower electronic states, in our DFT code (576 atoms): 143 s on one H200.", "r²SCAN relaxation of carriers that the clean core traps, in the dipole's cell, with a search for lower electronic states, in our DFT code, 7 runs (576 atoms): 87 to 180 s each on one H100.", "HSE06 single point of carriers that the clean core traps, in the dipole's cell, with a search for lower electronic states, in our DFT code, 3 runs (576 atoms): 159 to 165 s each on one H100.", "dielectric-dependent r²SCAN hybrid single point of the defect in the dipole's cell, with a search for lower electronic states, in our DFT code (576 atoms): 273 s on one H100.", "dielectric-dependent r²SCAN hybrid single point of the host alone in the dipole's cell, with a search for lower electronic states, in our DFT code (576 atoms): 204 s on one H200.", "r²SCAN relaxation of the host alone in the perfect supercell, with a search for lower electronic states, in our DFT code (576 atoms): 61 s on one H100.", "r²SCAN relaxation of the defect in the perfect supercell, with a search for lower electronic states, in our DFT code, 7 runs (576 atoms): 76 to 123 s each on one H100.", "HSE06 single point of the defect in the perfect supercell, with a search for lower electronic states, in our DFT code (576 atoms): 188 s on one H100.", "HSE06 single point of the host alone in the perfect supercell, with a search for lower electronic states, in our DFT code (576 atoms): 135 s on one H200.", "dielectric-dependent r²SCAN hybrid single point of the defect in the perfect supercell, with a search for lower electronic states, in our DFT code (576 atoms): 261 s on one H100.", "dielectric-dependent r²SCAN hybrid single point of the host alone in the perfect supercell, with a search for lower electronic states, in our DFT code (576 atoms): 201 s on one H200."]}